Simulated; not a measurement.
{"formula": "Fr2H2Po", "space_group": "C2/c", "property": "spin–orbit splittings at the band edges", "method": {"name": "r²SCAN with spin–orbit coupling", "program": "dft", "known_error": "In our tests on 11 semiconductors with no atom heavier than tellurium, r²SCAN's split-off energies were typically 5% under the measured ones (in Carrier and Wei, arXiv:cond-mat/0403409), while its gaps are usually too narrow, and its spin splittings have had only one test against measurement (Sakano et al., arXiv:1205.3005)."}, "notes": ["The bands, and so the gap, were made self-consistent with spin–orbit coupling, with no atom moved.", "The crystal has an inversion, which with time reversal keeps every level twofold, so no band's spins are split.", "Coordinates of k are in the reciprocal axes of the conventional cell.", "The remaining notes are on the crystal's structure and ground state.", "Nearly all the compounds of Fr and Po from which the hull is built are copies of like elements' compounds, so a missing competing phase is likelier than usual.", "Without spin–orbit coupling, the gap in r²SCAN+rVV10 of a compound of Pb, Bi or Po can be far wider than the real one, as it is in PbTe and Bi₂Te₃.", "With spin–orbit coupling a gap in r²SCAN+rVV10 is usually too narrow, so it needn't be nearer the real one than the gap without."], "values": {"r²SCAN_gap_without_the_coupling_eV": 2.47, "r²SCAN_gap_with_the_coupling_eV": 2.07, "valence_top_at": "zone-boundary point k = (0.5, 0.5, −0.5)", "conduction_bottom_at": "Γ", "valence_spin_splitting_meV": 0, "valence_spin_splitting_coefficient_α_eV_Å": 0, "conduction_spin_splitting_meV": 0, "conduction_spin_splitting_coefficient_α_eV_Å": 0}, "structure": {"cell": {"a": 11.374, "b": 6.418, "c": 11.137, "beta": 110.65}, "sites": [["Fr", "8f", 0.1279, 0.2313, 0.128], ["H", "8f", 0.225, 0.2899, 0.4849], ["Po", "4e", 0, 0.7271, 0.25]], "relaxed_in": "r²SCAN+rVV10", "starting_structure": "a guess, made by putting other elements into another crystal's structure, with its cell estimated from like compounds, by learned potentials and a fit to DFT's volumes"}, "ground_state": {"method": "r²SCAN+rVV10", "program": "dft", "energy_above_hull_meV_per_atom": 0, "magnetic_order": "none"}, "notes_on_the_results": {"notes": ["Without the coupling, the valence edge at the zone-boundary point k = (0.5, 0.5, −0.5) has three levels within 241 meV. With it, the second pair of levels there lies 71 meV lower than the first, and the third 412 meV lower. The closest fit to one threefold level has a split-off energy of 302 meV. That doesn't count as a value, since without the coupling another level lies only 3.0 meV beyond them, and may be among those pairs.", "Without the coupling, the conduction edge isn't a threefold level that lies clear of the other bands, so it gets no split-off energy."]}, "run_times": {"this_property": ["r²SCAN single point, 2 runs (10 atoms): 16 s (24 k-points) and 30 s (108 k-points) on 4 vCPUs (Intel Xeon).", "r²SCAN single point with band energies (10 atoms, 24 k-points, bands at 62 k-points): 12 s on 16 vCPUs (Intel Xeon).", "r²SCAN single point with band energies (10 atoms, 24 k-points, bands at 47 k-points): 34 s on 4 vCPUs (Intel Xeon).", "r²SCAN+SOC single point with band energies (10 atoms, 24 k-points, with a search for the band edges over many further k-points): 7.2 min on 16 vCPUs (Intel Xeon).", "Together these used 2.1 vCPU-hours."]}}